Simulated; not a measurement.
{"formula": "RbVBrCl4", "space_group": "C2/m", "property": "relaxed structure and formation energy", "method": {"name": "r²SCAN+U+rVV10 (U = 1 eV on V)", "program": "dft", "known_error": "On oxides and halides with a U in our tests, it missed measured formation enthalpies by 0.03 eV per atom and volumes by 2% on average. Its competing phases and elements may have used any of our builds. Put on one zero, their energies agreed within 0.13 meV per atom in nine of ten, but about one magnetic run in fifty ended in another state."}, "notes": ["The hull is built from a list of measured and predicted phases of these elements, in the same method. Most of those were relaxed by a learned potential and then loosely by DFT, which in a few left the potential's cell as it was.", "The energies of the metals with a U, and of O₂, F₂ and Cl₂, each have a shift that is fitted to measured formation enthalpies.", "A label such as Cl1 counts that element's sites, in the structure's order.", "The formation energy is relative to bcc Rb, V's fitted energy, solid Br₂ and Cl₂'s fitted energy.", "Our list of phases has no other structure of this formula, so none was compared.", "In our tests on five chlorides and bromides, the gap in r²SCAN with a U was up to 1.5 eV too narrow.", "r²SCAN+U+rVV10 can choose the wrong magnetic order, or give one to a crystal that really has none.", "A U can give moments to a compound with one d electron that really has none, as it does the metal SrVO₃, and VO₂, whose ions really pair."], "caution": "Some of these results are doubtful; see the notes after them.", "structure": {"cell": {"a": 15.695, "b": 7.14, "c": 9.091, "beta": 114.23}, "sites": [["Rb", "4i", 0.168, 0, 0.2505], ["V", "4i", 0.1708, 0, 0.7501], ["Br", "4i", 0.3033, 0, 0.6615], ["Cl", "4i", 0.0565, 0, 0.8483], ["Cl", "4i", 0.2794, 0, 0.9999], ["Cl", "8j", 0.12, 0.2616, 0.6227]], "relaxed_in": "r²SCAN+U+rVV10 (U = 1 eV on V)", "before_relaxation": {"source": "a calculated one from the Alexandria database", "space_group": "C2/m", "cell": {"a": 15.069, "b": 7.536, "c": 9.59, "beta": 110.96}, "sites": [["Rb", "4i", 0.1678, 0, 0.261], ["V", "4i", 0.1792, 0, 0.7648], ["Br", "4i", 0.3061, 0, 0.6519], ["Cl", "4i", 0.0674, 0, 0.8792], ["Cl", "4i", 0.2931, 0, 0.9859], ["Cl", "8j", 0.1216, 0.2486, 0.6482]]}}, "values": {"formation_energy_eV_per_atom": -1.436, "energy_above_hull_meV_per_atom": 108, "band_gap_eV": 1.15, "gap_is_direct": false, "least_direct_gap_eV": 1.16, "density_g_per_cm3": 2.56, "volume_Å3_per_atom": 33.18, "magnetic_order": "ferromagnetic", "kind_of_order_is_decided_in_this_method": false, "net_moment_μB_per_formula_unit": 1.0, "dimensions_of_bonding": 3, "is_polar": false, "nearest_neighbours_Å": {"V–Cl": 2.17, "V–Br": 2.52, "Rb–Cl": 3.26}, "neighbours": {"Rb": "5 Cl at 3.26 to 3.49 Å and 3 Br (1 at 3.46 and 2 at 3.65 Å)", "V": "4 Cl (2 at 2.17, 1 at 2.21 and 1 at 2.31 Å) and 1 Br at 2.52 Å [VCl₄Br trigonal bipyramid]", "Br": "1 V at 2.52 Å and 3 Rb (1 at 3.46 and 2 at 3.65 Å)", "Cl1": "1 V at 2.31 Å and 2 Rb at 3.26 and 3.34 Å", "Cl2": "1 V at 2.21 Å and 1 Rb at 3.39 Å", "Cl3": "1 V at 2.17 Å and 1 Rb at 3.49 Å"}, "lowest_mixture_of_other_formulas": [{"formula": "Rb3V2Cl9", "space_group": "P6_3/mmc", "share_of_atoms": 0.667, "formation_energy_eV_per_atom": -1.888, "structure_is_by_analogy": true}, {"formula": "VCl3", "space_group": "P-1", "share_of_atoms": 0.191, "formation_energy_eV_per_atom": -1.498, "structure_is_from": "the Materials Project"}, {"formula": "Br2", "share_of_atoms": 0.143}], "energy_above_that_mixture_meV_per_atom": 108}, "notes_on_the_results": {"notes": ["DFT reaches this structure both by itself and after a learned potential has taken the relaxation's first steps. No distortion of lower symmetry was looked for, except any that an order of spins or orbitals brings, so the crystal may be unstable against one.", "The lowest orders that were compared lie within 1 meV per magnetic atom of each other, so in this method the crystal would order only below about 10 K, if at all, unless other pairs of spins couple more strongly.", "The magnetic order is undecided, since the lowest states are too close to rank with confidence.", "Occupations of the d shells' natural orbitals, out of 1 for each spin, with U = 1 eV on V: V, majority 0.99, 0.41, 0.34, 0.31, 0.22 and minority 0.34, 0.27 × 2, 0.16, 0.11.", "The electrons with a U may settle in several states, and this is the lowest that a search found in this cell.", "The band gap is indirect, from the zone-boundary point k = (1, 0, −0.5) to the zone-boundary point k = (1, 0, 0). Both edges of the gap belong to the majority spin. The least direct gap within one spin lies at the zone-boundary point k = (1, 0, −0.5). Here k is in the reciprocal axes of the conventional cell."]}, "run_times": {"relaxation_and_ground_state": ["The learned potential PET-OMat, first guess at the structure, which DFT may not use (14 atoms): 10 s on 4 vCPUs (Intel Xeon).", "r²SCAN+U+rVV10 single point, 27 runs (spin-polarised): from 7 s (14 atoms, 3×3×3 k-mesh) to 64 s (28 atoms, 48 k-points) on 16 vCPUs (Intel Xeon), summing to 8.8 min.", "r²SCAN+U+rVV10 single point, 3 runs (14 atoms, light settings): from 20 s (30 k-points) to 25 s (15 k-points, spin-polarised) on 4 vCPUs (Intel Xeon), summing to 65 s.", "r²SCAN+U+rVV10 search for the lowest filling of the orbitals, 3 runs (14 atoms, 9 k-points, spin-polarised, light settings): 48 s to 8.7 min each on 4 vCPUs (Intel Xeon), summing to 14 min.", "r²SCAN+U+rVV10 relaxation, 4 runs (14 atoms, spin-polarised): from 12 s (16 k-points, 2 steps) to 47 s (3×3×3 k-mesh, 10 steps) on 16 vCPUs (Intel Xeon), summing to 91 s.", "r²SCAN+U+rVV10 single point with band energies, 2 runs (14 atoms, 96 k-points, spin-polarised): 26 s (bands at 34 k-points) and 34 s (bands at 68 k-points) on 16 vCPUs (Intel Xeon).", "Together these used 4.0 vCPU-hours."]}}